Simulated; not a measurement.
{"formula": "Sb2Te2S", "space_group": "Pnma", "property": "lattice thermal conductivity", "of": {"temperature_K": 300}, "method": {"name": "harmonic phonons by finite displacements in r²SCAN+rVV10", "program": "Our DFT code for the forces and phonopy 4.13 for the interpolation, with our own scripts for the force constants and sums", "known_error": "In our tests of r²SCAN, 11 of 136 crystals with a measured structure had an imaginary mode, and in 7 crystals whose lowest mode was at 20i to 73i cm⁻¹, VASP's lay within 9 cm⁻¹ of it."}, "notes": ["The values leave out spin–orbit coupling.", "The remaining notes are on the crystal's structure and ground state.", "Without spin–orbit coupling, a narrow gap in r²SCAN+rVV10 of a compound of Sb, Te, Hg or Tl can be too wide as well as too narrow."], "caution": "Some of these results are doubtful; see the notes after them.", "structure": {"cell": {"a": 9.621, "b": 6.054, "c": 10.923}, "sites": [["Sb", "4c", 0.0629, 0.25, 0.2275], ["Sb", "4c", 0.174, 0.25, 0.5832], ["Te", "4c", 0.3692, 0.25, 0.0688], ["Te", "4c", 0.4574, 0.25, 0.6632], ["S", "4c", 0.2623, 0.25, 0.3717]], "relaxed_in": "r²SCAN+rVV10", "starting_structure": "a calculated one from the Alexandria database"}, "values": {"conductivity_W_per_m_K": null}, "ground_state": {"method": "r²SCAN+rVV10", "program": "our DFT code", "energy_above_hull_meV_per_atom": 69, "magnetic_order": "none"}, "notes_on_the_results": {"notes": ["No conductivity was calculated, since the Boltzmann equation needs every phonon to be real.", "There are imaginary modes at 4 of the 8 wavevectors that were calculated. The lowest calculated mode is 25i cm⁻¹ at Γ. It has 59% of its kinetic energy on Te and 37% on Sb, and moves the atoms mostly along b. Te moves furthest. So the crystal would probably distort at 0 K, unless zero-point motion prevents it. Heat can make such a structure stable, which harmonic phonons can't show.", "The remaining notes are on the crystal's structure and ground state.", "Another structure of this formula, one built by analogy with a form of Sb₂Te₂Se, in space group R-3m, whose strongest bonds, judged by their lengths, form layers, lies 67 meV per atom below the crystal.", "The ground state's band edges weren't searched for again with spin–orbit coupling, so its gap with that may be too wide."]}, "run_times": {"this_property": ["Our DFT code, r²SCAN+rVV10 single point, 83 runs: from 33 s (20 atoms, 96 k-points) to 11 min (40 atoms, 48 k-points) on 16 vCPUs (Intel Xeon), summing to 3.5 h.", "Our DFT code, r²SCAN DFPT permittivity and Born charges with their ground state (20 atoms, 60 k-points, 750-point k-mesh for the density and further k-points of its own for the field's response): 4.3 min on 32 vCPUs (Intel Xeon).", "phonopy, phonon spectrum and thermal properties from given force constants (20 atoms): 6 s on 4 vCPUs (Intel Xeon).", "phonopy, phonon density of states from given force constants (20 atoms): 2 s on 4 vCPUs (Intel Xeon).", "Together these used 59 vCPU-hours."]}}